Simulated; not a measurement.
{"formula": "Rb3Mn2PaO8", "space_group": "C2", "property": "magnetic ground state among collinear orders", "method": {"name": "r²SCAN+U (U = 1.7 eV on Mn)", "program": "dft", "known_error": "On oxides and halides with a U in our tests, it told rightly whether a magnet has a net moment or is an antiferromagnet in 158 of 184, missed measured ordered moments by 0.3 μB on average, and gave an order to 10 of 11 that really have none."}, "notes": ["The moments are spins alone, and a site's is that within a sphere whose radius is about 0.4 of its atom's shortest bond.", "A label such as O3 counts that element's sites, in the structure's order.", "The values with spin–orbit coupling rest on a further run, with no atom moved and the spins started along c. All the others leave it out.", "Few compounds of Pa have been made, so a missing competing phase is likelier than usual.", "In our tests on oxides, the gap in r²SCAN with a U missed measured ones by 0.5 eV on average, and was about as often too wide as too narrow.", "With a U, an order of the d orbitals can distort a crystal far more than it really does."], "caution": "Some of these results are doubtful; see the notes after them.", "structure": {"cell": {"a": 10.337, "b": 6.048, "c": 7.894, "beta": 91.54}, "sites": [["Rb", "2a", 0, 0, 0], ["Rb", "4c", 0.165, 0.466, 0.292], ["Mn", "4c", 0.1686, 0.4579, 0.746], ["Pa", "2b", 0, 0.9625, 0.5], ["O", "4c", 0.0825, 0.2071, 0.6616], ["O", "4c", 0.0909, 0.7066, 0.6605], ["O", "4c", 0.1606, 0.3949, 0.9493], ["O", "4c", 0.1733, 0.9722, 0.3439]], "relaxed_in": "r²SCAN+U (U = 1.7 eV on Mn)", "starting_structure": "a calculated one from the Alexandria database"}, "values": {"magnetic_order": "ferromagnetic", "kind_of_order_is_decided_in_this_method": false, "net_moment_μB_per_formula_unit": 6.0, "magnetisation_T": 0.28, "site_moments_μB": {"Mn": 2.32, "Pa": 0.07, "O3": -0.07}, "with_spin_orbit": {"sizes_of_spin_moments_μB": {"Mn": 2.32}, "net_spin_moment_μB_per_formula_unit": 6.0}, "without_it_on_the_same_k_points": {"sizes_of_spin_moments_μB": {"Mn": 2.32}, "net_spin_moment_μB_per_formula_unit": 6.0}, "list_of_orders": [{"order": "parallel spins", "energy_meV_per_magnetic_atom": 0}, {"order": "spins opposed in none of the Mn–Mn pairs at 5.15 Å, none at 5.24 Å and all at 5.26 Å", "energy_meV_per_magnetic_atom": 0.3}, {"order": "spins opposed in none of the Mn–Mn pairs at 5.15 Å, all at 5.24 Å and all at 5.26 Å", "energy_meV_per_magnetic_atom": 0.6}, {"order": "spins opposed in all of the Mn–Mn pairs at 5.15 Å, half at 5.24 Å and half at 5.26 Å", "energy_meV_per_magnetic_atom": 0.7}]}, "ground_state": {"method": "r²SCAN+U", "program": "dft", "energy_above_hull_meV_per_atom": 157}, "notes_on_the_results": {"notes": ["By their coarse meshes of k-points, the list's energies can be several meV off.", "The lowest orders that were compared lie within 1 meV per magnetic atom of each other, so in this method the crystal would order only below about 10 K, if at all, unless other pairs of spins couple more strongly.", "The crystal's relaxation began in space group P-3m1 with 14 atoms in the primitive cell, and didn't keep that symmetry.", "The magnetic order is undecided, since the lowest states are too close to rank with confidence. One of them has opposed spins and no net moment, and the values are for another.", "This is the lowest state found from 11 collinear starts. The list's distances and energies, per Mn, are from rougher runs with fewer k-points, on the structure relaxed from parallel spins. With the full k-points, and relaxed only where that promised a gain, the best other state lies 0.3 meV per Mn higher. In the rougher runs, an opposed order at +2.1 meV per Mn has a gap in r²SCAN+U that is 0.20 eV wider than parallel spins'. The list leaves out further states, from +0.7 up.", "The electrons with a U may settle in several states, and this is the lowest that a search found in this cell. The orbitals with a U have less symmetry than the starting structure, and the atoms were free to follow. A run that starts from free atoms' orbitals, with high parallel spins, ends instead in a metal. That lies 9 meV per atom above the lowest state that a search of the orbitals finds, with both on a starting guess that a learned potential had relaxed and DFT hadn't."]}}